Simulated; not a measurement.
{"formula": "CaLaFeO4", "space_group": "I4mm", "property": "effective masses", "method": {"name": "r²SCAN+U without spin–orbit coupling or phonons, as the bare bands' conductivity masses, averaged over each edge's carriers at 300 K", "program": "The DFT code and BoltzTraP2 26.3.1"}, "notes": ["A carrier's mass is the harmonic mean over directions.", "The distance to the next band is the least at one k-point, among the states within 0.1 eV of the edge.", "The masses are averaged over magnetic domains.", "The moments are held in their order, which a real crystal may have lost at 300 K. Another order, even of nearly the same energy, can halve or double a heavy mass.", "Values are capped at 50 mₑ. A heavier mass is only rough, and the interpolation's noise can make it far too light.", "These masses can depend strongly on the U, and with the same U two codes differed by a quarter in one of our tests. Real carriers in such a crystal may hop as small polarons, which are left out.", "The remaining notes are on the crystal's structure and ground state.", "In our tests on oxides, the gap in r²SCAN with a U missed measured ones by 0.5 eV on average, and was about as often too wide as too narrow.", "r²SCAN+U can choose the wrong magnetic order, or give one to a crystal that really has none."], "caution": "Some of these results are doubtful; see the notes after them.", "structure": {"cell": {"a": 3.84, "c": 12.389}, "sites": [["Ca", "2a", 0, 0, 0], ["La", "2a", 0, 0, 0.2845], ["Fe", "2a", 0, 0, 0.6307], ["O", "2a", 0, 0, 0.4708], ["O", "2a", 0, 0, 0.8172], ["O", "4b", 0, 0.5, 0.144]], "relaxed_in": "r²SCAN+U (U = 2.5 eV on Fe)", "starting_structure": "a calculated one from the Alexandria database"}, "values": {"electron_mass_mₑ": 11, "electron_masses_by_direction_mₑ": {"in the ab plane": 19, "along c": 6.2}, "electron_density_of_states_mass_mₑ": 16, "effective_density_of_conduction_states_at_300_K_per_cm3": 1.6e+21, "distance_to_the_next_conduction_band_of_its_spin_eV": 0.0, "hole_mass_mₑ": 0.92, "hole_masses_by_direction_mₑ": {"in the ab plane": 0.61, "along c": "over 50"}, "hole_density_of_states_mass_mₑ": 4.0, "effective_density_of_valence_states_at_300_K_per_cm3": 2e+20, "distance_to_the_next_valence_band_of_its_spin_eV": 0.3}, "ground_state": {"method": "r²SCAN+U", "program": "dft", "energy_above_hull_meV_per_atom": 61, "magnetic_order": "antiferromagnetic"}, "notes_on_the_results": {"notes": ["Holes: 0.61 mₑ in the ab plane and 4700 along c, with a harmonic mean of 0.92. Their density-of-states mass, with all bands and valleys, is 4.02 mₑ. At the edge's own wavevector, the next band of its spin lies 0.66 eV lower. Among the states within 0.1 eV of the edge, that vertical distance falls to about 0.30 eV.", "The magnetic cell is twice as large as the crystal's primitive cell. That folds the bands, so the next band can be the same one, brought from another wavevector."], "on_the_method": {"known_error": "We have no test on magnets or on bands as narrow as its electrons', whose masses depend strongly on the functional and the U, and whose real carriers often hop as small polarons."}}, "run_times": {"this_property": ["r²SCAN+U single point with band energies, 7 runs (14 atoms, 200 k-points, spin-polarised): from 10 s (bands at 1 k-point) to 63 s (bands at 320 k-points) on 16 vCPUs (AMD EPYC), summing to 4.2 min.", "BoltzTraP2, band interpolation and Boltzmann transport (14 atoms, 12 bands, 606 irreducible k-points): 31 s on 4 vCPUs (AMD EPYC).", "Together these used 70 vCPU-minutes."]}}